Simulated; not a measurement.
{"formula": "Al3CrS6", "space_group": "R3", "property": "electronic permittivity and Born charges", "method": {"name": "HSE06 perturbation theory, with the ions held, on the structure from r²SCAN, in its magnetic order and averaged over that order's domains", "program": "dft", "known_error": "In our tests of HSE06 on 15 magnetic insulators, beside four in which it gave no value or didn't finish, the electronic permittivity was typically 6% from the measured one, and no crystal's mean error was much over 10%, except in two compounds of Eu, whose values were 20 and 51% too high."}, "notes": ["The indices and the reflectance, at normal incidence, hold well below the gap and above the vibrations, and the polarisability is by Clausius and Mossotti's relation. A single permittivity is a mean over directions, and the single index and the reflectance follow from the mean electronic permittivity. The principal indices are listed lowest first, and the birefringence is their spread.", "Tensors have x along a and y in the plane of a and b, and a Born tensor is that of the atom at its site's listed position, with a row for each direction of the field. An element's sites are numbered in the structure's order.", "The structure's stability wasn't tested in HSE06.", "The remaining notes are on the crystal's structure and ground state.", "r²SCAN can choose the wrong magnetic order, or give one to a crystal that really has none."], "caution": "The crystal's structure or ground state is in some doubt; see the notes after the results.", "values": {"electronic_permittivity": 6.55, "refractive_index": 2.56, "principal_refractive_indices": [2.459, 2.608, 2.608], "birefringence": 0.149, "reflectance_below_the_gap": 0.192, "electronic_polarisability_Å3_per_formula_unit": 27.4, "electronic_permittivity_tensor": [[6.8, 0, 0], [0, 6.8, 0], [0, 0, 6.05]], "born_charges_e": [{"site": "Al1", "mean": 3.69, "tensor": [[2.92, -0.2, 0], [0.2, 2.92, 0], [0, 0, 5.24]]}, {"site": "Al2", "mean": 2.93, "tensor": [[3.5, 0.27, 0], [-0.27, 3.5, 0], [0, 0, 1.8]]}, {"site": "Al3", "mean": 3.21, "tensor": [[3.84, -0.42, 0], [0.42, 3.84, 0], [0, 0, 1.94]]}, {"site": "Cr", "mean": 2.07, "tensor": [[2.49, 0.21, 0], [-0.21, 2.49, 0], [0, 0, 1.23]]}, {"site": "S1", "mean": -1.99, "tensor": [[-2.22, 0.33, 0.41], [0.23, -2.01, -0.52], [0.32, -0.55, -1.74]]}, {"site": "S2", "mean": -1.98, "tensor": [[-2.48, -0.02, -0.38], [-0.01, -1.8, 0.13], [-0.48, 0.08, -1.66]]}]}, "structure": {"cell": {"a": 6.009, "c": 16.947}, "sites": [["Al", "3a", 0, 0, 0], ["Al", "3a", 0, 0, 0.1782], ["Al", "3a", 0, 0, 0.4976], ["Cr", "3a", 0, 0, 0.8225], ["S", "9b", 0.0099, 0.3216, 0.0878], ["S", "9b", 0.0208, 0.6771, 0.5778]], "relaxed_in": "r²SCAN", "starting_structure": "a calculated one from the Alexandria database"}, "ground_state": {"method": "r²SCAN", "program": "dft", "energy_above_hull_meV_per_atom": 38, "magnetic_order": "antiferromagnetic"}, "notes_on_the_results": {"notes": ["The remaining notes are on the crystal's structure and ground state.", "Without a U, the gap in r²SCAN of a compound with moments on an open d shell can be several times too narrow."]}, "run_times": {"this_property": ["HSE06 single point (20 atoms, 18 k-points, spin-polarised): 32 s on 16 vCPUs (Intel Xeon).", "HSE06 DFPT permittivity and Born charges with their ground state (20 atoms, 18 k-points, further k-points of its own for the field's response, spin-polarised): 4.3 min on 32 vCPUs (AMD EPYC).", "Together these used 2.5 vCPU-hours."]}}